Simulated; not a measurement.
{"formula": "KVS3", "space_group": "P2_1/m", "property": "plasma frequency and Fermi velocity", "method": {"name": "r²SCAN+rVV10", "program": "The DFT code and BoltzTraP2 26.3.1", "known_error": "In our tests on 28 metals, its plasma frequencies missed the measured ones by 13% in the median and were mostly too high, most of all in the magnets Fe and FeSn, at 1.7 and 2.6 times the measured."}, "notes": ["BoltzTraP2 interpolated the bands from 684 irreducible k-points. The sums over the Fermi surface are at 300 K, without spin–orbit coupling. The plasma frequency is Drude's, unscreened. All electrons are taken to have one mean free path λ, which isn't calculated. Correlations that make electrons heavier are left out."], "caution": "Some of these results are doubtful; see the notes after them.", "structure": {"cell": {"a": 6.19, "b": 6.184, "c": 6.651, "beta": 109.68}, "sites": [["K", "2e", 0.2063, 0.25, 0.3167], ["V", "2e", 0.5731, 0.25, 0.9484], ["S", "2e", 0.8462, 0.25, 0.8349], ["S", "4f", 0.3319, 0.509, 0.7614]], "relaxed_in": "r²SCAN+rVV10", "starting_structure": "a calculated one from the Alexandria database"}, "values": {"plasma_frequency_eV": 0.34, "rms_fermi_velocity_1e5_m_per_s": 1.68, "resistivity_times_mean_free_path_1e-16_ohm_m2": 786, "lowest_plasma_frequency_eV": 0.12, "highest_plasma_frequency_eV": 0.54, "resistivity_times_mean_free_path_along_best_axis_1e-16_ohm_m2": 347, "resistivity_times_mean_free_path_along_worst_axis_1e-16_ohm_m2": null}, "ground_state": {"method": "r²SCAN+rVV10", "program": "dft", "energy_above_hull_meV_per_atom": 66, "magnetic_order": "none"}, "notes_on_the_results": {"notes": ["The plasma frequency is 0.54 eV along b, 0.22 along a and 0.12 normal to the ab plane, with a root mean square of 0.34. On their own k-mesh, these sums have 0.038 states per eV and atom at the Fermi level.", "The resistivity times λ is 347 × 10⁻¹⁶ Ω m² along b, 1500 at 3° from a and 3900 at 3° from the normal to the ab plane, with a harmonic mean of 786. A product of over 999 isn't given as a value, since it is only rough, and the k-mesh's noise can make it far too low.", "A plasma frequency under 0.2 eV may be mostly the k-mesh's noise.", "In this method it has few carriers, whose number rests on a slight overlap of the bands, so these figures are only rough.", "The remaining notes are on the crystal's structure and ground state.", "The ground state's bands, in r²SCAN+rVV10, touch or overlap only slightly, and that functional can close a real gap."]}, "run_times": {"this_property": ["r²SCAN+rVV10 single point with band energies, 5 runs (10 atoms, 192 k-points): from 9 s (bands at 252 k-points) to 28 s (bands at 684 k-points) on 16 vCPUs (Intel Xeon), summing to 81 s.", "BoltzTraP2, band interpolation and Boltzmann transport, 3 runs (10 atoms, 3 bands): from 2 s (102 irreducible k-points) to 5 s (684 irreducible k-points) on 4 vCPUs (Intel Xeon), summing to 10 s.", "Together these used 22 vCPU-minutes."]}}